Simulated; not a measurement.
{"formula": "CoSiF6·6H2O", "space_group": "P-1", "property": "refractive index and optical absorption", "method": {"name": "r²SCAN+U+rVV10 by independent particles, moved to HSE06's gap, without excitons, local fields, phonons or spin–orbit coupling", "program": "dft", "known_error": "We have no test on magnets, and in our tests on 54 other crystals with direct gaps over 1.2 eV, it missed the refractive index measured below the gap by 3% on average."}, "notes": ["In a magnet one shift for all transitions is crude, and those within an ion's own shell, which colour many such crystals, are missing.", "The onsets share the error of HSE06's gap. In our tests on 44 magnetic insulators of 3d metals, HSE06 missed the measured gap, mostly an edge of absorption, by 0.7 eV on average, and was usually too wide.", "Coordinates of k are in the reciprocal axes of the conventional cell.", "The remaining notes are on the crystal's structure and ground state.", "In our tests on oxides, the gap in r²SCAN with a U missed measured ones by 0.5 eV on average, and was about as often too wide as too narrow.", "r²SCAN+U+rVV10 can choose the wrong magnetic order, or give one to a crystal that really has none.", "With a U, an order of the d orbitals can distort a crystal far more than it really does."], "caution": "The crystal's structure or ground state is in some doubt; see the notes after the results.", "structure": {"cell": {"a": 6.084, "b": 6.104, "c": 6.195, "alpha": 96.16, "beta": 96.8, "gamma": 95.95}, "sites": [["Co", "1a", 0, 0, 0], ["H", "2i", 0.0637, 0.42, 0.1862], ["H", "2i", 0.1702, 0.6834, 0.7629], ["H", "2i", 0.1899, 0.0645, 0.4162], ["H", "2i", 0.2263, 0.8237, 0.3183], ["H", "2i", 0.3157, 0.2312, 0.8227], ["H", "2i", 0.4193, 0.202, 0.0626], ["Si", "1h", 0.5, 0.5, 0.5], ["O", "2i", 0.0653, 0.687, 0.8695], ["O", "2i", 0.1259, 0.9373, 0.3117], ["O", "2i", 0.3115, 0.1362, 0.9387], ["F", "2i", 0.2772, 0.342, 0.5654], ["F", "2i", 0.3406, 0.5677, 0.279], ["F", "2i", 0.4317, 0.7225, 0.6548]], "relaxed_in": "r²SCAN+U+rVV10 (U = 2.3 eV on Co)", "starting_structure": "a calculated one from the Materials Project"}, "values": {"refractive_index_at_long_wavelengths": 1.42, "electronic_permittivity": 2.03, "refractive_index_at_589_nm": 1.43, "refractive_index_at_589_nm_by_polarisation": {"at 42° from b": 1.42, "at 32° from c": 1.43, "at 57° from b": 1.44}, "birefringence_at_long_wavelengths": 0.015, "birefringence_at_589_nm": 0.014, "abbe_number": 95, "onset_of_direct_absorption_at_1_per_μm_eV": 6.9, "onset_above_band_gap_eV": 1.79, "onset_of_direct_absorption_at_10_per_μm_eV": 8.26, "direct_absorption_at_589_nm_per_μm": 0, "efficiency_of_an_ideal_solar_cell_0.5_μm_thick_by_direct_absorption_percent": 0.0}, "measured": ["Measured on CoSiF6(H2O)6 (phase not stated): refractive index 1.382 (at 589 nm, in the basal plane).", "Measured on CoSiF6(H2O)6 (phase not stated): refractive index 1.387 (at 589 nm, along c)."], "ground_state": {"method": "r²SCAN+U+rVV10", "program": "dft", "energy_above_hull_meV_per_atom": 0, "magnetic_order": "ferromagnetic", "kind_of_order_is_decided_in_this_method": false}, "notes_on_the_results": {"notes": ["Every transition is moved up by 1.11 eV, which makes the least direct gap 5.12 eV, as in HSE06. That is also its band gap, to within 0.02 eV.", "The transition across r²SCAN+U+rVV10's least direct gap, at the zone-boundary point k = (0.5, 0.5, −0.5), is forbidden or nearly so: its Kane energy 2|p|²/m is under 0.01 eV. No transition at that point up to 3.0 eV higher has a mean Kane energy of 1 eV.", "Direct absorption that is under 1 per μm, but can still matter in a thick piece, begins at the least direct gap of 5.12 eV.", "Some polarisation reaches 1 per μm at 6.88 eV, and at 7.26 eV all of them do, a spread of 0.38 eV. The first polarisation lies at 21° from a and the last at 28° from b, 81° apart.", "Up to 12 eV, the mean ε₂, smoothed by 0.1 eV, has peaks of 0.48 at 8.4 eV, 0.94 at 10.1 eV and 1.0 at 11.0 eV.", "The remaining notes are on the crystal's structure and ground state.", "The crystal's relaxation moved far from the starting structure.", "The crystal's relaxation began in space group R-3 with 26 atoms in the primitive cell, and didn't keep that symmetry.", "The magnetic order is undecided, since the lowest states are too close to rank with confidence."]}, "run_times": {"this_property": ["HSE06 single point with band energies (26 atoms, 3×3×3 k-mesh, bands at 7 k-points, spin-polarised): 36 s on 16 vCPUs (AMD EPYC).", "r²SCAN+U+rVV10 single point with independent-particle optics (26 atoms, 192 k-points, 121 bands, k·p interpolation between the k-points, spin-polarised): 69 s on 16 vCPUs (AMD EPYC).", "r²SCAN+U+rVV10 single point with independent-particle optics (26 atoms, 192 k-points, 1 k-point for the optics, 44 empty bands, spin-polarised): 1.7 min on 16 vCPUs (AMD EPYC).", "Together these used 55 vCPU-minutes."]}}